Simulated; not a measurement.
{"reaction": "[Zr(OH)₄(H₂O)₂] + C₅H₈O₂ ⇌ [Zr(C₅H₇O₂)(OH)₃(H₂O)] + 2 H₂O", "what": "Exchange of hydroxide, oxide or water for C₅H₈O₂, to give Zr(IV) with 1 × acetylacetonate, at a net charge of 0", "ligand": {"name": "acetylacetonate", "as_a_neutral_molecule": "C₅H₈O₂", "SMILES_without_its_movable_protons,_and_with_its_donors_numbered": "CC(=[O:1])[CH-:3]C(C)=[O:2]"}, "about": "An equilibrium in water at 25 °C and infinite dilution, of the sort that decides what wet etches, cleans and polishes dissolve and keep in solution. A complex here has one central atom, and is given in its lowest form found, with whatever number of bound waters that has. Ions and ligands are crossed to fill series, so many of these species would really precipitate, polymerise or react further, or form too slowly to be seen, and none of that is considered.", "series": ["Exchange of hydroxide, oxide or water for C₅H₈O₂, to give M(IV) with 1 × acetylacetonate, at a net charge of 0", "Exchange of hydroxide, oxide or water for L, with a charge of 0, to give Zr(IV) with 1 × L, at a net charge of 0", "Exchange of hydroxide, oxide or water for C₅H₈O₂, to give Zr(IV) with n × acetylacetonate, at a net charge of 0", "Exchange of hydroxide, oxide or water for C₅H₈O₂, to give Zr(IV) with 1 × acetylacetonate, at a net charge of q"], "method": {"solvent": "There are two models of the water, both inside a continuum. The fuller one gives each solute 12 explicit outer waters, beyond any that are bound to its centre. The other has no outer waters. The continuum has no hydrogen bonds, and hydrates small or highly charged ions too weakly, so without outer waters a reaction that neutralises charge is often too favourable by many powers of ten.", "structures": "The learned potential OrbMol-v2, with a cheap continuum and corrections from DFT, searched the number of bound waters, the donors, the protons' places, the shape and the conformation. The lowest forms were then relaxed in B3LYP-D4 by PySCF, in C-PCM water with SMD's radii, with def2-SVP on H to F, def2-TZVP on heavier atoms (less the main groups' f functions), and diffuse functions on N, chalcogens and halogens. They were ranked by their free energy in ωB97M-V, the main method, less 8 kJ/mol for each bound water, which is our estimate of its gain from outer waters. The lowest was given outer waters, as were any close second and any likely form with one or two more bound waters, which may last only among outer ones. The lowest of those was then taken, by that method and the potential's vibrations, or by DFT's own where those were in doubt. It's used in every method. The model with no outer waters uses the form from which that cluster was begun, which needn't be its own lowest. Except under its clusters, a species is described below as it is with no outer waters.", "outer_waters": "The learned potential searched about 250 arrangements of the outer waters on that form, and B3LYP-D4 relaxed the whole of the likeliest cluster in which the solute keeps its protons and ligands. Its vibrations are from one-sided differences of DFT's forces, less the potential's estimate of their anharmonic error. A solute X has the chemical potential of X(H₂O)₁₂, less that of (H₂O)₁₂ at a twelfth of the liquid's concentration. One minimum so stands for the liquid's many arrangements. Bound waters may come off as it relaxes, which leaves more than 12 outer ones, and those further ones are subtracted at water's own chemical potential. The solute's conformation isn't searched again among the waters, so it may keep an inner hydrogen bond that they would really open. A free ligand, or an ion with only water's ligands, usually has the mean of two or three independent searches. Any CCSD(T) value with outer waters is ωB97M-V's, plus what CCSD(T) changes in the reaction without them, in which each proton is for this counted as H₃O⁺ less H₂O. There is none if a species has another form among the waters.", "free_energies": "All methods share the terms for nuclear motion: a rigid rotor with B3LYP-D4's unscaled harmonic vibrations, from differences of its forces, with Grimme's free-rotor entropy for modes under about 100 cm⁻¹. Small imaginary wavenumbers, which waters' nearly free turns often give, count as real. The terms include the spin's multiplicity and the symmetry number, which for a complex and its clusters is that of its donors on the nearest ideal polyhedron, halved if it's chiral and its ligand isn't. A linear complex has the whole molecule's, if that is larger. Other forms, conformers and orbital degeneracy aren't counted. Solutes are at 1 mol/L, and water is the pure liquid.", "stand_ins": "So it searched again, with a closed-shell element standing in for the centre, for the outer waters of [Zr(OH)₄(H₂O)₂], and for the outer waters of [Zr(C₅H₇O₂)(OH)₃(H₂O)]. DFT relaxed both results with the real element, and the second was taken if it was clearly lower or a new form.", "open_forms": "Where one of the free ligand's lowest forms was closed by a hydrogen bond from an acidic OH, its open conformers were searched too, and the lowest was also given outer waters, unless it lay far higher.", "energies": "Final energies are single points by PySCF, in the def2-TZVPD basis with density fitting, in SMD's continuum of water at 25 °C, with SMD18's radii for Br and I and at least 2 Å for each metal. Elements past Kr have def2's scalar-relativistic core potentials, and there is no other relativity, no spin–orbit coupling and no counterpoise correction. The second continuum is C-PCM, with 1.2 times the van der Waals radii (1.32 Å for H, and at least 2.4 Å for metals) and no surface tensions. The values in a vacuum are on the same structures. There most ions with two or more negative charges don't bind their last electrons, which only the basis holds in. CCSD(T) is a composite estimate of its basis limit in a vacuum, with ωB97M-V's solvation energy added: Hartree–Fock in quadruple zeta, MP2's correlation extrapolated from triple and quadruple zeta (both by PySCF), and Psi4's DLPNO-CCSD(T) less its local MP2 in triple zeta, with its normal cut-offs, but for a tight one on pairs and looser ones on triples. The bases are jun-cc-pV(n+d)Z for H, B to F and Al to Cl, cc-pwCVnZ for the d block, and aug-cc-pwCVnZ less its highest diffuse shell for the heavier p block, with core potentials from Cu on. The d block's outer cores and the heavier p block's d shells are correlated, and other cores are frozen. On 14 small reactions of ours, the local approximation was 0.014 eV (0.6% of their mean size) from canonical CCSD(T) on average, and at most 0.04 eV (3%), and bound every complex a little too weakly. ", "water": "With outer waters, a water molecule's chemical potential is the step from (H₂O)₁₂ to (H₂O)₁₃, by the means of about 16 searches of each. Without them, it's that of one molecule in the continuum, at 55.34 mol/L.", "properties": "Charges, spins and Wiberg's bond orders are of ωB97M-V's orbitals in SMD, in intrinsic atomic orbitals that are built on the free atoms' Hartree–Fock orbitals. The frontier levels are that calculation's too, where the lowest empty one is often a diffuse state, and the dipole is about the centre of mass.", "tests": "Of 464 species that were searched again with twice the starts, 13 came out over 14 kJ/mol lower with outer waters, which is 2.5 powers of ten in a constant, and 13 as much higher. The largest fall was 25 kJ/mol. Of 925 searches of outer waters on ions that had several, 1 ended over 25 kJ/mol above their middle one, or the lower of two. Such a stray is left out, but wouldn't be noticed in a complex with a ligand, which nearly always has only one. In 189 reactions with no outer waters, ωB97M-V/def2-QZVPPD was 2.9 kJ/mol from the main method on average (4.2% of their free energies' mean size). In 189 reactions with no outer waters, ωB97M-V by Psi4 was 0.9 kJ/mol from the main method on average (1.3% of their free energies' mean size).", "runs": "The runs below include those on rival forms, whose warnings needn't apply to the forms that are used."}, "results": [{"model": "with 12 outer waters", "equation": "[Zr(OH)₄(H₂O)₂] + C₅H₈O₂ ⇌ [Zr(C₅H₇O₂)(OH)₃(H₂O)] + 2 H₂O", "known_error": "We found too few measured constants of this sort to check it. As a rough guide, this is the check of our binding constants. Against 553 binding constants that were measured, or follow from measured constants, ωB97M-V's values with 12 outer waters were 2.5 powers of ten off on average (50% of their mean size), with a mean error of +1.8.", "scatter": "Independent searches of one solute's outer waters scatter by about 6 kJ/mol, which here is a standard deviation of about 1.3 in the value.", "log₁₀ K of exchange": {"ωB97M-V": 6.7, "PBE0-D3(BJ)": 9.2, "r²SCAN-D4": 9.2, "CCSD(T)": 6.2}, "agreement": "The 4 methods agree in sign, and span 3.0, or 45% of ωB97M-V's value. They share the structures and the model of the water, whose errors aren't in that spread."}, {"model": "with no outer waters", "equation": "[Zr(OH)₄(H₂O)₂] + C₅H₈O₂ ⇌ [Zr(C₅H₇O₂)(OH)₃(H₂O)] + 2 H₂O", "known_error": "We found too few measured constants of this sort to check it. As a rough guide, this is the check of our binding constants. Against 553 binding constants that were measured, or follow from measured constants, ωB97M-V's values with no outer waters were 9.3 powers of ten off on average (185% of their mean size), with a mean error of +9.3.", "log₁₀ K of exchange": {"ωB97M-V": 7.7, "PBE0-D3(BJ)": 9.7, "r²SCAN-D4": 10.2, "LC-ωPBE-D3(BJ)": 7.0, "CCSD(T)": 7.1}, "agreement": "The 5 methods agree in sign, and span 3.2, or 42% of ωB97M-V's value. They share the structures and the model of the water, whose errors aren't in that spread.", "in_another_continuum": {"ωB97M-V in C-PCM": 8.2}}], "free_energy's_parts_kJ_per_mol": {"ωB97M-V energy in a vacuum": -71.1, "ωB97M-V SMD solvation": 29.4, "B3LYP-D4 nuclear motion, with spin and symmetry": -2.0, "total with no outer waters": -43.7, "ωB97M-V change to the model with outer waters": 5.4, "total with 12 outer waters": -38.3}, "species": [{"species": "[Zr(OH)₄(H₂O)₂]", "spin": "singlet", "coordination_number": 6, "shape": "distorted octahedral", "opposite_each_other": ["H₂O and OH", "H₂O and OH", "OH and OH"], "bonds_to_the_centre": [{"donor": "OH", "B3LYP-D4_lengths_Å": [2.015, 2.015, 2.033, 2.061], "ωB97M-V_bond_orders": [0.83, 0.83, 0.79, 0.7]}, {"donor": "H₂O", "B3LYP-D4_lengths_Å": [2.362, 2.386], "ωB97M-V_bond_orders": [0.27, 0.25]}], "ωB97M-V_charges_e": {"Zr": 1.71, "H₂O, on average": 0.15, "OH, on average": -0.51}, "most_positive_proton": {"on": "O", "ωB97M-V_charge_e": 0.434, "B3LYP-D4_bond_length_Å": 0.97}, "ωB97M-V_levels_eV": {"highest filled": -10.62, "lowest empty": 0.563}, "ωB97M-V_dipole_D": 12.21, "ωB97M-V_SMD_solvation_energy_kJ_per_mol": -176.8, "CCSD_T1_diagnostic": 0.0161, "B3LYP-D4_zero_point_energy_kJ_per_mol": 250.1, "symmetry_number": 2, "searched": {"relaxations by the learned potential": 264, "constitutions ranked by DFT": 14, "forms that DFT began to relax": 6}, "other_forms": [{"form": "[Zr(OH)₄(H₂O)]", "spin": "singlet", "shape": "trigonal bipyramidal", "donors": {"OH": 4, "H₂O": 1}, "free_energy_above_it_with_no_outer_waters_kJ_per_mol": {"ωB97M-V": 7.4, "PBE0-D3(BJ)": 0.7, "r²SCAN-D4": 7.3, "LC-ωPBE-D3(BJ)": 3.1}}, {"form": "[Zr(OH)₄(H₂O)₃]", "spin": "singlet", "shape": "capped octahedral", "donors": {"H₂O": 3, "OH": 4}, "free_energy_above_it_with_no_outer_waters_kJ_per_mol": {"ωB97M-V": 27.1, "PBE0-D3(BJ)": 32.0, "r²SCAN-D4": 24.3, "LC-ωPBE-D3(BJ)": 34.2}}], "its_clusters_with_outer_waters": [{"hydrogen_bonds_given_to_the_outer_waters": 7, "hydrogen_bonds_taken_from_them": 5, "ωB97M-V_charge_on_them_e": 0.01, "B3LYP-D4_bonds_to_the_centre_Å": {"OH": [2.018, 2.043, 2.054, 2.1], "H₂O": [2.294, 2.315]}, "ωB97M-V_chemical_potential_less_that_with_no_outer_waters_kJ_per_mol": -18.4}, {"hydrogen_bonds_given_to_the_outer_waters": 7, "hydrogen_bonds_taken_from_them": 4, "ωB97M-V_charge_on_them_e": 0.1, "B3LYP-D4_bonds_to_the_centre_Å": {"OH": [2.018, 2.028, 2.04, 2.074], "H₂O": [2.307, 2.366]}, "ωB97M-V_chemical_potential_less_that_with_no_outer_waters_kJ_per_mol": -4.7}, {"hydrogen_bonds_given_to_the_outer_waters": 8, "hydrogen_bonds_taken_from_them": 7, "ωB97M-V_charge_on_them_e": -0.05, "B3LYP-D4_bonds_to_the_centre_Å": {"OH": [2.003, 2.031, 2.077, 2.115], "H₂O": [2.304, 2.339]}, "ωB97M-V_chemical_potential_less_that_with_no_outer_waters_kJ_per_mol": -9.5}]}, {"species": "C₅H₈O₂", "spin": "singlet", "the_ligands'_movable_protons_are_on": {"C": 1}, "ωB97M-V_most_negative_donor's_charge_e": -0.54, "ωB97M-V_levels_eV": {"highest filled": -9.901, "lowest empty": 1.082}, "ωB97M-V_dipole_D": 7.4, "ωB97M-V_SMD_solvation_energy_kJ_per_mol": -44.2, "CCSD_T1_diagnostic": 0.0145, "B3LYP-D4_zero_point_energy_kJ_per_mol": 316.0, "symmetry_number": 1, "searched": {"relaxations by the learned potential": 352, "constitutions ranked by DFT": 4, "forms that DFT began to relax": 10}, "other_forms": [{"form": "C₅H₈O₂", "spin": "singlet", "the_ligands'_movable_protons_are_on": {"carbonyl O": 1}, "conformation": "closed by a hydrogen bond from an acidic OH to another of its oxygens", "free_energy_above_it_with_no_outer_waters_kJ_per_mol": {"ωB97M-V": 3.9, "PBE0-D3(BJ)": -8.3, "r²SCAN-D4": -13.5, "LC-ωPBE-D3(BJ)": 9.0}}], "forms_compared_with_outer_waters": {"about": "Each is from its own search, and as DFT left it. Their free energies are by ωB97M-V and the learned potential's vibrations, and are unsure by about 10 kJ/mol. ", "forms": [{"form": "C₅H₈O₂", "spin": "singlet", "the_ligands'_movable_protons_are_on": {"C": 1}, "free_energy_kJ_per_mol": 0}, {"form": "C₅H₈O₂", "spin": "singlet", "the_ligands'_movable_protons_are_on": {"carbonyl O": 1}, "conformation": "closed by a hydrogen bond from an acidic OH to another of its oxygens", "free_energy_kJ_per_mol": 12}]}, "its_clusters_with_outer_waters": [{"hydrogen_bonds_given_to_the_outer_waters": 0, "hydrogen_bonds_taken_from_them": 3, "ωB97M-V_charge_on_them_e": -0.15, "ωB97M-V_chemical_potential_less_that_with_no_outer_waters_kJ_per_mol": 18.3}, {"hydrogen_bonds_given_to_the_outer_waters": 0, "hydrogen_bonds_taken_from_them": 4, "ωB97M-V_charge_on_them_e": -0.21, "ωB97M-V_chemical_potential_less_that_with_no_outer_waters_kJ_per_mol": 12.7}, {"hydrogen_bonds_given_to_the_outer_waters": 0, "hydrogen_bonds_taken_from_them": 4, "ωB97M-V_charge_on_them_e": -0.19, "ωB97M-V_chemical_potential_less_that_with_no_outer_waters_kJ_per_mol": 14.8}]}, {"species": "[Zr(C₅H₇O₂)(OH)₃(H₂O)]", "spin": "singlet", "coordination_number": 6, "shape": "distorted octahedral", "opposite_each_other": ["H₂O and OH", "OH and carbonyl O of C₅H₇O₂", "OH and carbonyl O of C₅H₇O₂"], "bonds_to_the_centre": [{"donor": "carbonyl O of C₅H₇O₂", "B3LYP-D4_lengths_Å": [2.174, 2.181], "ωB97M-V_bond_orders": [0.44, 0.43]}, {"donor": "OH", "B3LYP-D4_lengths_Å": [2.01, 2.011, 2.015], "ωB97M-V_bond_orders": [0.85, 0.84, 0.83]}, {"donor": "H₂O", "B3LYP-D4_lengths_Å": [2.377], "ωB97M-V_bond_orders": [0.26]}], "ωB97M-V_charges_e": {"Zr": 1.7, "C₅H₇O₂": -0.43, "OH, on average": -0.48, "H₂O": 0.16}, "most_positive_proton": {"on": "O", "ωB97M-V_charge_e": 0.435, "B3LYP-D4_bond_length_Å": 0.971}, "ωB97M-V_levels_eV": {"highest filled": -9.061, "lowest empty": 0.421}, "ωB97M-V_dipole_D": 12.25, "ωB97M-V_SMD_solvation_energy_kJ_per_mol": -130.0, "CCSD_T1_diagnostic": 0.017, "B3LYP-D4_zero_point_energy_kJ_per_mol": 448.3, "symmetry_number": 1, "searched": {"relaxations by the learned potential": 660, "constitutions ranked by DFT": 66, "forms that DFT began to relax": 10}, "other_forms": [{"form": "[Zr(C₅H₇O₂)(OH)₃]", "spin": "singlet", "shape": "trigonal bipyramidal", "donors": {"carbonyl O of C₅H₇O₂": 2, "OH": 3}, "free_energy_above_it_with_no_outer_waters_kJ_per_mol": {"ωB97M-V": 20.5, "PBE0-D3(BJ)": 13.0, "r²SCAN-D4": 19.7, "LC-ωPBE-D3(BJ)": 16.3}}], "B3LYP-D4_harmonic_wavenumbers_cm⁻¹": "10 48 51 76 91 106 109 119 141 147 161 164 174 180 194 203 208 225 238 256 278 328 339 370 389 423 427 519 545 548 554 571 589 669 676 818 963 964 1025 1026 1036 1045 1210 1302 1350 1357 1370 1420 1421 1435 1438 1561 1574 1592 3034 3034 3108 3109 3158 3159 3226 3750 3828 3830 3840 3845", "B3LYP-D4_atoms_Å": "Zr 0.000 0.000 0.000; C 4.324 0.689 1.148; C 3.139 -0.130 0.725; O 2.029 0.500 0.599; C 3.274 -1.509 0.493; C 2.208 -2.350 0.135; C 2.434 -3.822 -0.054; O 1.006 -1.935 -0.046; H 4.481 1.501 0.418; H 4.105 1.165 2.118; H 5.238 0.089 1.232; H 4.258 -1.957 0.623; H 2.132 -4.104 -1.077; H 1.783 -4.380 0.639; H 3.479 -4.109 0.112; O -0.600 0.000 1.919; O -1.595 -0.945 -0.790; O -0.414 1.894 -0.532; O 1.066 0.000 -2.124; H -0.056 0.242 2.682; H -1.696 -1.879 -1.015; H -0.041 2.466 -1.215; H 0.567 0.388 -2.861; H 1.383 -0.860 -2.443", "its_clusters_with_outer_waters": [{"hydrogen_bonds_given_to_the_outer_waters": 5, "hydrogen_bonds_taken_from_them": 6, "ωB97M-V_charge_on_them_e": -0.06, "B3LYP-D4_bonds_to_the_centre_Å": {"carbonyl O of C₅H₇O₂": [2.176, 2.222], "OH": [2.009, 2.012, 2.049], "H₂O": [2.291]}, "ωB97M-V_chemical_potential_less_that_with_no_outer_waters_kJ_per_mol": -8.3}], "the_first_cluster's_B3LYP-D4_atoms_Å": "Zr 0.000 0.000 0.000; C 4.565 -0.103 -0.131; C 3.179 -0.678 -0.131; O 2.211 0.166 -0.132; C 2.993 -2.071 -0.136; C 1.746 -2.708 -0.196; C 1.659 -4.204 -0.247; O 0.628 -2.071 -0.227; H 4.699 0.508 -1.039; H 4.678 0.574 0.732; H 5.339 -0.879 -0.096; H 3.882 -2.700 -0.121; H 1.250 -4.505 -1.225; H 0.951 -4.557 0.519; H 2.636 -4.681 -0.103; O 0.111 -0.203 1.999; O -1.959 -0.401 -0.191; O -0.112 2.039 -0.174; O 0.243 -0.097 -2.277; H -0.489 0.282 2.618; H -2.442 -0.634 -1.014; H 0.718 2.553 -0.258; H -0.461 0.317 -2.843; H 0.480 -0.951 -2.724; O 0.754 -2.448 -3.542; H -0.002 -2.956 -3.181; H 0.578 -2.369 -4.492; O -1.303 -3.299 -1.885; H -1.940 -3.839 -1.359; H -0.720 -2.887 -1.213; O -1.937 3.012 -1.927; H -2.776 3.054 -1.444; H -1.276 2.671 -1.267; O -1.667 1.143 3.602; H -1.799 1.879 2.959; H -2.465 0.570 3.522; O -3.072 -1.269 -2.604; H -2.633 -0.562 -3.122; H -2.404 -1.984 -2.494; O -1.782 0.985 -3.681; H -1.922 1.788 -3.108; H -1.627 1.311 -4.580; O -0.335 -2.724 2.861; H -0.067 -1.816 2.550; H 0.252 -3.333 2.387; O -1.824 3.119 1.666; H -1.168 2.773 1.007; H -1.460 3.967 1.963; O -2.735 -2.370 1.525; H -1.902 -2.596 2.007; H -2.456 -1.660 0.887; O 2.571 2.919 -0.319; H 2.617 1.937 -0.280; H 2.864 3.146 -1.214; O -3.058 -4.521 -0.148; H -3.977 -4.545 -0.454; H -3.017 -3.762 0.488; O -3.795 -0.644 3.401; H -3.486 -1.291 2.720; H -4.608 -0.263 3.035"}], "run_times": ["a search by a learned potential (OrbMol-v2, with a cheap continuum), with single points by B3LYP-D4 in C-PCM water in PySCF, 3 runs (3 to 21 atoms): 18 to 189 s each on 8 vCPUs (AMD EPYC).", "relaxation of the likeliest forms by B3LYP-D4 in C-PCM water, in PySCF, 2 runs (18 to 21 atoms): 84 to 296 s each on 8 vCPUs (Intel Xeon).", "a search by a learned potential (OrbMol-v2, with a cheap continuum), with single points and forces by B3LYP-D4 in C-PCM water in PySCF, 2 runs (15 to 21 atoms): 188 to 198 s each on 8 vCPUs (AMD EPYC, Intel Xeon).", "relaxation of the likeliest forms by B3LYP-D4 in C-PCM water, in PySCF, 3 runs (3 to 15 atoms): 17 to 230 s each on 4 vCPUs (AMD EPYC).", "vibrations by B3LYP-D4 in C-PCM water, in PySCF, 4 runs (3 to 15 atoms): 5 to 289 s each on 4 vCPUs (AMD EPYC).", "def2-TZVPD single points in PySCF, in four functionals in SMD water, and in ωB97M-V also in C-PCM and a vacuum, 15 runs (3 to 24 atoms): 11 to 1,190 s each on 4 vCPUs (AMD EPYC, Intel Xeon).", "vibrations by B3LYP-D4 in C-PCM water, in PySCF, 4 runs (15 to 24 atoms): 212 to 875 s each on 16 vCPUs (AMD EPYC).", "a search for forms with more bound waters by a learned potential (OrbMol-v2, with a cheap continuum), with single points by B3LYP-D4 in C-PCM water in PySCF, 2 runs (21 to 30 atoms): 81 to 148 s each on 8 vCPUs (AMD EPYC, Intel Xeon).", "a search of outer waters by a learned potential (OrbMol-v2, with a cheap continuum), 10 runs (51 to 60 atoms): 573 to 1,450 s each on 32 vCPUs (AMD EPYC, Intel Xeon).", "relaxation with outer waters by B3LYP-D4 in C-PCM water, in PySCF, 14 runs (51 to 60 atoms): 490 to 1,736 s each on 16 vCPUs (AMD EPYC, Intel Xeon).", "a search of outer waters by a learned potential (OrbMol-v2, with a cheap continuum), with a closed-shell stand-in for the centre, 4 runs (51 to 60 atoms): 748 to 1,561 s each on 32 vCPUs (AMD EPYC, Intel Xeon).", "vibrations with outer waters by B3LYP-D4 in C-PCM water, in PySCF, 15 runs (51 to 60 atoms): 1,155 to 2,760 s each on 32 vCPUs (AMD EPYC, Intel Xeon).", "def2-TZVPD single points in PySCF, in three functionals in SMD water, 9 runs (51 atoms): 824 to 1,253 s each on 16 vCPUs (AMD EPYC, Intel Xeon).", "a search by a learned potential (OrbMol-v2, with a cheap continuum), with single points by B3LYP-D4 in C-PCM water in PySCF (33 atoms): 342 s on 16 vCPUs (Intel Xeon).", "relaxation of the likeliest forms by B3LYP-D4 in C-PCM water, in PySCF (30 atoms): 766 s on 16 vCPUs (Intel Xeon).", "a search by a learned potential (OrbMol-v2, with a cheap continuum), with single points and forces by B3LYP-D4 in C-PCM water in PySCF, 2 runs (30 to 33 atoms): 427 to 651 s each on 16 vCPUs (AMD EPYC, Intel Xeon).", "def2-TZVPD single points in PySCF, in three functionals in SMD water (60 atoms): 1,438 s on 32 vCPUs (AMD EPYC)."]}